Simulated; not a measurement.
{"formula": "CaHfO3", "space_group": "I4/mcm", "property": "phonon spectrum", "method": {"name": "harmonic phonons by finite displacements in r²SCAN", "program": "Our DFT code for the forces and phonopy 4.13 for the interpolation, with our own scripts for the force constants and sums", "known_error": "In our tests of r²SCAN, 11 of 136 crystals with a measured structure had an imaginary mode, and in 7 crystals whose lowest mode was at 20i to 73i cm⁻¹, VASP's lay within 9 cm⁻¹ of it."}, "notes": ["The force constants are from frozen waves at 10 distinct wavevectors, on a superlattice that is at least 15 Å across.", "The LO–TO splitting is from Born charges and ε∞ found by perturbation theory in our DFT code with r²SCAN.", "The zone's boundary is listed only where a wave doubles the cell.", "The dispersion's lines are in the reciprocal axes of the conventional cell, and run from Γ up to the wave that doubles the primitive cell. At ζ = 0 the longitudinal modes have their shift for that direction.", "A negative frequency is an imaginary one.", "Wavevectors q are in the reciprocal axes of the conventional cell.", "The values leave out spin–orbit coupling.", "The remaining notes are on the crystal's structure and ground state.", "The gap in r²SCAN is typically 20 to 30% too narrow, by our tests.", "With spin–orbit coupling a gap in r²SCAN is usually too narrow, so it needn't be nearer the real one than the gap without."], "caution": "Some of these results are doubtful; see the notes after them.", "values": {"has_imaginary_modes": true, "most_imaginary_frequency_cm-1": -168, "most_imaginary_at": "Γ", "highest_frequency_cm-1": 851, "optical_frequencies_at_gamma_cm-1": [-168, -168, -41, -41, 154, 154, 165, 178, 181, 181, 210, 210, 234, 241, 254, 277, 277, 351, 397, 397, 462, 542, 542, 607, 617, 640, 851], "frequencies_at_zone_boundary_cm-1": {"q = (1/2, 1/2, 0)": [-148, 48, 86, 103, 107, 118, 120, 126, 146, 150, 160, 198, 205, 222, 236, 247, 278, 291, 318, 333, 350, 419, 425, 453, 513, 528, 609, 637, 755, 840], "q = (1/2, 0, 1/2)": [-83, -83, 44, 44, 104, 104, 121, 121, 139, 139, 198, 198, 204, 204, 229, 229, 288, 288, 327, 327, 371, 371, 447, 447, 571, 571, 617, 617, 806, 806], "q = (0, 0, 1)": [-60, -60, 58, 58, 85, 85, 118, 125, 125, 140, 197, 233, 235, 235, 249, 274, 274, 300, 300, 326, 326, 328, 433, 479, 536, 536, 601, 607, 785, 837]}, "dispersion_cm-1": {"(ζ, 0, 0)": {"ζ = 0": [-168, -168, -41, 0, 0, 0, 141, 154, 154, 165, 178, 181, 210, 211, 216, 234, 241, 254, 277, 351, 396, 397, 397, 462, 542, 607, 617, 640, 722, 851], "ζ = 1/2": [-117, -46, 69, 92, 93, 104, 114, 120, 137, 139, 165, 169, 229, 246, 258, 261, 268, 269, 290, 311, 356, 420, 421, 454, 570, 572, 609, 613, 754, 842], "ζ = 1": [-60, -60, 58, 58, 85, 85, 118, 125, 125, 140, 197, 233, 235, 235, 249, 274, 274, 300, 300, 326, 326, 328, 433, 479, 536, 536, 601, 607, 785, 837]}, "(ζ, ζ, 0)": {"ζ = 0": [-168, -168, -41, 0, 0, 0, 141, 154, 154, 165, 178, 181, 210, 211, 216, 234, 241, 254, 277, 351, 396, 397, 397, 462, 542, 607, 617, 640, 722, 851], "ζ = 1/4": [-161, -59, 33, 67, 70, 113, 122, 141, 142, 158, 164, 184, 191, 231, 231, 249, 254, 267, 290, 325, 378, 412, 433, 445, 534, 576, 613, 636, 740, 845], "ζ = 1/2": [-148, 48, 86, 103, 107, 118, 120, 126, 146, 150, 160, 198, 205, 222, 236, 247, 278, 291, 318, 333, 350, 419, 425, 453, 513, 528, 609, 637, 755, 840]}, "(0, 0, ζ)": {"ζ = 0": [-168, -168, -41, -41, 0, 0, 0, 154, 154, 178, 181, 181, 192, 211, 211, 241, 254, 277, 277, 351, 397, 397, 414, 462, 542, 542, 607, 640, 797, 851], "ζ = 1/2": [-129, -129, 37, 37, 85, 85, 117, 117, 141, 161, 189, 205, 205, 223, 241, 254, 254, 277, 277, 338, 372, 372, 427, 471, 539, 539, 607, 632, 819, 819], "ζ = 1": [-60, -60, 58, 58, 85, 85, 118, 125, 125, 140, 197, 233, 235, 235, 249, 274, 274, 300, 300, 326, 326, 328, 433, 479, 536, 536, 601, 607, 785, 837]}}, "density_of_states": {"bin_width_cm-1": 50, "percent_of_modes": [2, 9, 15, 9, 11, 9, 8, 4, 5, 3, 3, 4, 6, 0, 0, 3, 4, 0], "percent_imaginary": 5.8}, "mean_frequency_cm-1": null, "zero_point_energy_meV_per_atom": null, "vibrational_entropy_J_per_K_mol_atoms": null, "isochoric_heat_capacity_J_per_K_mol_atoms": null}, "structure": {"cell": {"a": 5.623, "c": 8.185}, "sites": [["Ca", "4b", 0, 0.5, 0.25], ["Hf", "4c", 0, 0, 0], ["O", "4a", 0, 0, 0.25], ["O", "8h", 0.1758, 0.6758, 0]], "relaxed_in": "r²SCAN", "starting_structure": "a calculated one from the Open Quantum Materials Database"}, "ground_state": {"method": "r²SCAN", "program": "our DFT code", "energy_above_hull_meV_per_atom": 64, "magnetic_order": "none"}, "notes_on_the_results": {"notes": ["There are imaginary modes at 10 of the 10 wavevectors that were calculated. The lowest calculated mode is 168i cm⁻¹ at Γ. It has 90% of its kinetic energy on O and 10% on Ca. O moves furthest. So the crystal would distort at 0 K, unless zero-point motion prevents it. Heat can make such a structure stable, which harmonic phonons can't show.", "The optical frequencies at Γ are without the shift of the longitudinal modes, which takes none above the highest.", "The sums over the modes don't count as values, since they need every mode to be real. With every imaginary mode, which is 5.8% of all, taken as a real one of the same size, the sums over the zone give a mean frequency of 303 cm⁻¹, a zero-point energy of 56.4 meV per atom, and at 298 K an entropy of 24.9 and a heat capacity of 20.2 J/(K·mol of atoms). The lowest gap in the spectrum runs from 479 to 513 cm⁻¹.", "The remaining notes are on the crystal's structure and ground state.", "The crystal lies 64 meV per atom above another structure of this formula, one from the Materials Project in space group Pnma."]}, "run_times": {"this_property": ["Our DFT code, r²SCAN single point, 26 runs: from 14 s (10 atoms, 4×4×4 k-mesh) to 45 s (20 atoms, 32 k-points) on 4 vCPUs (Intel Xeon), summing to 14 min.", "Our DFT code, r²SCAN single point, 30 runs (40 atoms, 16 k-points): 8 to 33 s each on 16 vCPUs, summing to 11 min.", "Our DFT code, r²SCAN DFPT permittivity and Born charges with their ground state (10 atoms, 75 k-points, further k-points of its own for the field's response): 24 s on 4 vCPUs (Intel Xeon).", "phonopy, phonon spectrum and thermal properties from given force constants (10 atoms): 3 s on 4 vCPUs (AMD EPYC).", "phonopy, phonon density of states from given force constants (10 atoms): 2 s on 4 vCPUs (AMD EPYC).", "phonopy, phonon dispersion from given force constants (10 atoms): 1 s on 4 vCPUs (AMD EPYC).", "Together these used 3.8 vCPU-hours."]}}